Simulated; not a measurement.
{"reaction": "Co(dmap)2 → Co(dmap) + dmap", "what": "Loss of dmap from bis(1-dimethylamino-2-propoxo)cobalt as a radical, in the gas", "ligands": {"dmap": "1-dimethylamino-2-propoxo"}, "about": "Each species is calculated as one uncharged molecule in vacuum, in its lowest form found, whatever its form in a real solid, liquid or vapour. Molecules are chosen to fill series, and some have never been made.", "series": ["Loss of dmap from M(dmap)2 as a radical, in the gas", "Loss of X from CoX2 as a radical, in the gas"], "method": {"program": "The DFT code, in Gaussian basis sets, with all electrons and scalar relativity (X2C).", "structures": "Shapes, conformers and spins were searched with the learned potential OrbMol-v2. The lowest few of each spin were then relaxed in PBE0-D3(BJ), which also gave the harmonic vibrations. That used x2c-TZVPPall on C and H, and the energies' basis on other atoms.", "energies": "Single points on those structures, each with a search for lower electronic states, in x2c-TZVPPall (quadruple zeta from K on) with added diffuse functions, and with no counterpoise correction. Open shells are unrestricted, and so is a singlet where that lowers it. Each species has the spin that is lowest in ωB97M-V, which is the main method. ωB97M(2) is a double hybrid. Its second-order term can fail badly for a partly filled d shell, above all in the first row.", "thermal_terms": "An ideal gas at 1 bar, of rigid rotors with PBE0-D3(BJ)'s unscaled harmonic vibrations. The entropy of modes under about 100 cm⁻¹ is damped by Grimme's formula. Only one conformer counts, so entropies and free energies of floppy molecules are rough. All the methods share these terms, and the spin–orbit shift.", "charges_and_bond_orders": "Intrinsic charges and spin populations come from the DFT code's own form of intrinsic atomic orbitals, and bond orders are Wiberg–Mayer indices in similar orbitals.", "spin_orbit_coupling": "Only degenerate radicals' first-order lowering is counted, from their PBE0 orbitals, or for a free atom from the DFT code's built-in PBE atom."}, "check_against_measurements": "This reaction counts as unchecked, as the check had too few cases like it. On 30 measured transition metals' bond enthalpies (nearly all to F, Cl or methyl, and none of them to Zr or Hf), ωB97M-V is off by a mean of 18 kJ/mol (4.8%), and passes the marks that were set beforehand.", "check_of_the_search": "Of 139 random reactions that were searched again, with 2.5 times the effort and other random starts, 0 of 263 species and 2 of 32 saddles came out over 4 kJ/mol lower. The largest fall in a barrier was 41 kJ/mol (13%). The reaction enthalpies moved by a mean of 0.1 kJ/mol (0.04%). That leaves out 1 whose repeat hadn't ended.", "doubts": ["Some of these results are doubtful; see the notes after them."], "products_less_reactants": {"enthalpy_at_298_K_kJ_per_mol": {"ωB97M-V": 477.0, "PBE0-D3(BJ)": 446.8, "r²SCAN-D4": 466.5, "ωB97M(2)": 516.7}, "agreement": "The 4 values agree on its sign. They span 70 kJ/mol, or 15% of ωB97M-V's.", "its_parts_kJ_per_mol": {"ωB97M-V electronic energy": 492.5, "spin–orbit shift": 0.0, "PBE0-D3(BJ) zero-point energy": -19.4, "heating to 298 K": 3.9}, "PBE0-D3(BJ)_entropy_at_298_K_J_per_mol_K": 247, "ωB97M-V_Gibbs_energy_at_1_bar_kJ_per_mol": {"298 K": 403, "500 K": 352, "700 K": 302}, "D3(BJ)_dispersion's_part_of_PBE0's_value_kJ_per_mol": 23.3}, "the_broken_bond_in_PBE0-D3(BJ)": {"ligand": "dmap", "binds": "by 2 of its 2 possible donor atoms", "distances_Å": {"Co–O": 1.82, "Co–N": 1.969}, "sum_of_those_bonds'_orders": 0.87, "ligand's_intrinsic_charge_e": -0.47, "ligand's_Bader_charge_e": -0.53, "electronic_energy_to_part_the_unrelaxed_fragments_kJ_per_mol": 517, "their_relaxation_afterwards_kJ_per_mol": {"the rest": -16, "the ligand": -38}}, "ceilings_on_the_rate": {"method": "A rough ceiling, as no path was searched: the equilibrium constant, times the rate at which the two products would rejoin if every collision of hard spheres 5 Å across did so, and at most kT/h. A barrier to rejoining, a change of spin or the need to line up makes the real rate lower, perhaps by powers of ten. It's the forward rate alone, in the high-pressure limit, so a small molecule at a reactor's pressure can be far slower, and a surface far faster. The rates aren't checked against measurements, and an error of 10 kJ/mol changes one 8-fold at 300 °C. The methods share their entropies, whose error can be tenfold too, and isn't in the spread.", "200 °C": {"log10_of_the_rate_per_s": {"ωB97M-V": -30.0, "PBE0-D3(BJ)": -26.6, "r²SCAN-D4": -28.8, "ωB97M(2)": -34.3}, "spread_across_methods_in_powers_of_ten": 7.7, "in_ωB97M-V": {"set_by": "the products' parting", "ΔH_kJ_per_mol": 476, "log10_of_the_prefactor_of_exp(−ΔH/RT)_per_s": 22.6}}, "300 °C": {"log10_of_the_rate_per_s": {"ωB97M-V": -20.8, "PBE0-D3(BJ)": -18.0, "r²SCAN-D4": -19.8, "ωB97M(2)": -24.4}, "spread_across_methods_in_powers_of_ten": 6.4, "in_ωB97M-V": {"set_by": "the products' parting", "ΔH_kJ_per_mol": 476, "log10_of_the_prefactor_of_exp(−ΔH/RT)_per_s": 22.6}}, "400 °C": {"log10_of_the_rate_per_s": {"ωB97M-V": -14.4, "PBE0-D3(BJ)": -12.0, "r²SCAN-D4": -13.5, "ωB97M(2)": -17.4}, "spread_across_methods_in_powers_of_ten": 5.4, "in_ωB97M-V": {"set_by": "the products' parting", "ΔH_kJ_per_mol": 475, "log10_of_the_prefactor_of_exp(−ΔH/RT)_per_s": 22.5}}}, "species": [{"species": "Co(dmap)2", "name": "bis(1-dimethylamino-2-propoxo)cobalt", "formula": "C10H24CoN2O2", "spin": "doublet", "⟨S²⟩_in_ωB97M-V": 0.776, "spins_tried": ["doublet", "quartet"], "electronic_energies_of_other_low_spins_over_this_one_kJ_per_mol": {"quartet": {"ωB97M-V": 21.3, "PBE0-D3(BJ)": 11.3, "r²SCAN-D4": 45.6, "ωB97M(2)": 68.4}}, "starts_relaxed": {"by the learned potential": 66, "by DFT, until clearly higher": 3}, "in_PBE0-D3(BJ)": {"bonds_to_the_centre": [{"ligand": "dmap", "count": 2, "binds": "by 2 of its 2 possible donor atoms", "distances_Å": {"Co–O": 1.82, "Co–N": 1.969}, "sum_of_those_bonds'_orders": 0.87, "ligand's_intrinsic_charge_e": -0.47}], "angles_degrees": {"N–Co–N": [179], "N–Co–O": [88, 92], "O–Co–O": [174]}, "centre's_charge_e": {"intrinsic": 0.93, "Bader": 1.05}, "centre's_intrinsic_spin_population": 0.96, "dipole_moment_D": 0.18, "highest_filled_level_eV": -5.16, "orbital_gap_eV": 4.95, "zero_point_energy_kJ_per_mol": 912.4, "entropy_at_298_K_J_per_mol_K": 550, "strongest_harmonic_infrared_bands_[cm⁻¹,km/mol]": [[693, 131], [1176, 168], [2910, 163], [3008, 120], [3016, 267]], "atoms_Å": "Co 0.000 0.000 0.000; O -1.418 -0.159 -1.130; C -1.215 0.362 -2.401; C -2.511 0.879 -2.997; C -0.181 1.471 -2.299; N 0.910 1.024 -1.414; C 1.819 0.108 -2.108; C 1.675 2.162 -0.905; H -0.827 -0.420 -3.080; H -2.926 1.665 -2.361; H -2.365 1.279 -4.004; H -3.239 0.069 -3.051; H -0.651 2.332 -1.817; H 0.216 1.790 -3.272; H 2.324 0.620 -2.937; H 1.261 -0.740 -2.501; H 2.557 -0.254 -1.395; H 1.003 2.846 -0.388; H 2.412 1.796 -0.193; H 2.168 2.695 -1.727; O 1.480 0.009 1.060; C 1.373 -0.745 2.221; C 2.209 -0.152 3.340; C -0.095 -0.808 2.610; N -0.899 -1.053 1.399; C -2.294 -0.668 1.607; C -0.844 -2.461 0.999; H 1.736 -1.775 2.046; H 3.255 -0.108 3.034; H 2.142 -0.746 4.255; H 1.875 0.866 3.555; H -0.312 -1.563 3.378; H -0.387 0.172 2.996; H -2.831 -0.785 0.668; H -2.753 -1.285 2.389; H -2.339 0.379 1.904; H -1.384 -2.576 0.061; H 0.191 -2.765 0.850; H -1.297 -3.099 1.769"}}, {"species": "Co(dmap)", "name": "(1-dimethylamino-2-propoxo)cobalt", "formula": "C5H12CoNO", "spin": "triplet", "⟨S²⟩_in_ωB97M-V": 2.142, "spins_tried": ["singlet", "triplet", "quintet"], "electronic_energies_of_other_low_spins_over_this_one_kJ_per_mol": {"quintet": {"ωB97M-V": 22.4, "PBE0-D3(BJ)": 0.9, "r²SCAN-D4": 11.1, "ωB97M(2)": 31.4}, "broken-symmetry singlet (a mixture of spins, with ⟨S²⟩ = 0.92 in ωB97M-V)": {"ωB97M-V": 63.0, "PBE0-D3(BJ)": 62.2, "r²SCAN-D4": 59.7, "ωB97M(2)": 45.2}}, "starts_relaxed": {"by the learned potential": 58, "by DFT, until clearly higher": 3}, "in_PBE0-D3(BJ)": {"bonds_to_the_centre": [{"ligand": "dmap", "count": 1, "binds": "by 2 of its 2 possible donor atoms", "distances_Å": {"Co–O": 1.829, "Co–N": 2.074}, "sum_of_those_bonds'_orders": 0.83, "ligand's_intrinsic_charge_e": -0.57}], "angles_degrees": {"N–Co–O": [93]}, "centre's_charge_e": {"intrinsic": 0.57, "Bader": 0.6}, "centre's_intrinsic_spin_population": 1.87, "dipole_moment_D": 4.87, "highest_filled_level_eV": -4.31, "orbital_gap_eV": 2.79, "zero_point_energy_kJ_per_mol": 451.5, "entropy_at_298_K_J_per_mol_K": 413, "strongest_harmonic_infrared_bands_[cm⁻¹,km/mol]": [[638, 77], [1162, 101], [2903, 80], [3003, 157], [3111, 53]], "atoms_Å": "Co 0.000 0.000 0.000; O -0.208 0.652 -1.696; C 0.428 -0.200 -2.587; C 1.015 0.578 -3.753; C 1.555 -0.992 -1.905; N 1.129 -1.620 -0.636; C 0.271 -2.774 -0.894; C 2.292 -2.031 0.141; H -0.293 -0.927 -3.006; H 0.220 1.129 -4.256; H 1.748 1.302 -3.387; H 1.498 -0.079 -4.481; H 2.355 -0.289 -1.658; H 1.964 -1.761 -2.578; H -0.610 -2.462 -1.452; H 0.807 -3.540 -1.471; H -0.053 -3.209 0.052; H 2.899 -2.767 -0.405; H 1.968 -2.481 1.081; H 2.911 -1.162 0.362"}}, {"species": "dmap", "name": "1-dimethylamino-2-propoxyl radical", "formula": "C5H12NO", "smiles": "C[C@H]([O])CN(C)C", "spin": "doublet", "⟨S²⟩_in_ωB97M-V": 0.758}], "notes_on_the_results": {"doubts": ["The reaction energy by ωB97M(2) lies 40 kJ/mol outside the range of ωB97M-V, PBE0-D3(BJ) and r²SCAN-D4. Either side may be wrong, as where one determinant describes a species badly."]}, "run_times": ["search over shapes, conformers and spins, with the learned potential OrbMol-v2, 3 runs (19 to 39 atoms): 47 to 503 s each on 4 vCPUs (AMD EPYC).", "PBE0-D3(BJ) relaxations and vibrations, in the DFT code (39 atoms): 1,904 s on 16 vCPUs (AMD EPYC).", "single points in four functionals, with PBE0's charges and bond orders, in the DFT code, 2 runs (39 atoms): 421 to 498 s each on 16 vCPUs (AMD EPYC).", "PBE0-D3(BJ) relaxations and vibrations, in the DFT code, 2 runs (19 to 20 atoms): 68 to 1,473 s each on 8 vCPUs (AMD EPYC).", "single points in four functionals, with PBE0's charges and bond orders, in the DFT code, 4 runs (19 to 20 atoms): 81 to 682 s each on 8 vCPUs (AMD EPYC).", "PBE0-D3(BJ) single points of the two unrelaxed fragments, in the DFT code (20 atoms): 25 s on 16 vCPUs (AMD EPYC)."]}